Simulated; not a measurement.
{"formula": "SrF", "space_group": "P4/nmm", "property": "plasma frequency and Fermi velocity", "method": {"name": "r²SCAN+rVV10", "program": "The DFT code and BoltzTraP2 26.3.1", "known_error": "In our tests on 28 metals, its plasma frequencies missed the measured ones by 13% in the median and were mostly too high, most of all in the magnets Fe and FeSn, at 1.7 and 2.6 times the measured."}, "notes": ["BoltzTraP2 interpolated the bands from 450 irreducible k-points. The sums over the Fermi surface are at 300 K, without spin–orbit coupling. The plasma frequency is Drude's, unscreened. All electrons are taken to have one mean free path λ, which isn't calculated. Correlations that make electrons heavier are left out.", "These are the figures of the magnetic order that is given, and can change much with that order.", "The remaining notes are on the crystal's structure and ground state.", "Without a U, r²SCAN+rVV10 can turn an insulating oxide or halide with moments into a metal."], "caution": "Some of these results are doubtful; see the notes after them.", "values": {"plasma_frequency_eV": 1.31, "rms_fermi_velocity_1e5_m_per_s": 2.83, "resistivity_times_mean_free_path_1e-16_ohm_m2": 85.8, "lowest_plasma_frequency_eV": 0.48, "highest_plasma_frequency_eV": 1.56, "resistivity_times_mean_free_path_along_best_axis_1e-16_ohm_m2": 60.8, "resistivity_times_mean_free_path_along_worst_axis_1e-16_ohm_m2": 480}, "structure": {"origin_choice": 2, "cell": {"a": 4.145, "c": 6.172}, "sites": [["Sr", "2c", 0.25, 0.25, 0.2209], ["F", "2a", 0.75, 0.25, 0]], "relaxed_in": "r²SCAN+rVV10", "starting_structure": "a calculated one from the Alexandria database"}, "ground_state": {"method": "r²SCAN+rVV10", "program": "dft", "energy_above_hull_meV_per_atom": null, "magnetic_order": "antiferromagnetic"}, "notes_on_the_results": {"notes": ["The plasma frequency is 1.56 eV in the ab plane and 0.48 along c, with a root mean square of 1.31. On their own k-mesh, these sums have 0.22 states per eV and atom at the Fermi level.", "The resistivity times λ is 60.8 × 10⁻¹⁶ Ω m² in the ab plane and 480 along c, with a harmonic mean of 85.8.", "In this method it has few carriers, whose number rests on a slight overlap of the bands, so these figures are only rough.", "The remaining notes are on the crystal's structure and ground state.", "The spin density's absolute value adds up to 0.38 μB per formula unit, and the moments within atomic spheres, without their signs, to 0.01. Before it's relaxed, this state lies 5.9 meV per atom below the one without spin, and 6.1 on a finer k-mesh. Another pattern of the spins is too close in energy to rank, so the pattern is in doubt, and with it the bands near the Fermi level. DFT often gives a metal weak moments that the real one lacks, so this one's may not be real.", "The energy above the hull has no value, since the competing phases weren't searched for spins that no one atom holds, which could lower them too. The crystal's state without spin lies at least 41 meV per atom above the hull, by our list of measured and predicted phases in the same method, and perhaps much more."]}, "run_times": {"this_property": ["r²SCAN+rVV10 single point with band energies, 5 runs (4 atoms, 2,028 k-points, spin-polarised): from 66 s (bands at 189 k-points) to 2.9 min (bands at 320 k-points) on 4 vCPUs (Intel Xeon), summing to 9.2 min.", "BoltzTraP2, band interpolation and Boltzmann transport, 3 runs (4 atoms, 4 bands): from 5 s (75 irreducible k-points) to 6 s (450 irreducible k-points) on 4 vCPUs, summing to 16 s.", "Together these used 38 vCPU-minutes."]}}